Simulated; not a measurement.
{"formula": "Sr2NpTe4", "space_group": "Pbam", "property": "Mössbauer parameters", "of": {"nucleus": "237Np"}, "method": {"name": "r²SCAN+rVV10", "program": "dft", "known_error": "In our tests its isomer shifts missed 6 measured ones by 6 mm/s on average, of a range of 92."}, "notes": ["The parameters are for atoms at rest. They are calculated with harder PAW data than usual. Velocities are for the γ ray of 59.54 keV. The coupling is eQVzz, for the ground level's tabulated quadrupole moment Q of +3886 mb (Stone, IAEA, INDC(NDS)-0833, 2021).", "The isomer shift is against NpAl₂, from the density at the nucleus by a straight line that is fitted to the measured shifts of 6 sites. So few sites, of which only one is in a metal, make the known error itself unsure. The one of Np(VI) was missed by 16 mm/s when it was left out of the fit. We haven't compared this nucleus's calculated couplings with measured ones.", "Spin–orbit coupling is left out, which can move the gradients at and beside Np and Te. In our tests it moved some heavy elements' by next to nothing, and Bi's in Bi₂Se₃ by over half.", "The gradients are those of the magnetic state, whose order, uneven filling of the orbitals or slight distortion can give a site a gradient or an asymmetry that the structure's symmetry forbids.", "The remaining notes are on the crystal's structure and ground state.", "A partly filled 5f shell has several states in r²SCAN, and a calculation can end in one that is up to 0.1 eV per atom above the lowest, with another gap and another ranking of the magnetic orders.", "The ground state's moments on neptunium are the spins alone, without the orbital moments that spin–orbit coupling brings. The real moments on neptunium, and their order, may be quite different, or they may vanish.", "Spin–orbit coupling, which is left out, splits the 5f bands of neptunium, and may change the band gap markedly.", "With moments on an open 5f shell, the gap in r²SCAN+rVV10 was typically one to two thirds of HSE06's in our tests, both without spin–orbit coupling, which may narrow them.", "r²SCAN+rVV10 can choose the wrong magnetic order, or give one to a crystal that really has none."], "structure": {"cell": {"a": 8.256, "b": 13.433, "c": 4.653}, "sites": [["Sr", "4g", 0.0936, 0.3169, 0], ["Np", "2b", 0, 0, 0.5], ["Te", "4g", 0.237, 0.0498, 0], ["Te", "4h", 0.1271, 0.7906, 0.5]], "relaxed_in": "r²SCAN+rVV10", "starting_structure": "a guess, made by putting other elements into a known structure and scaling its cell"}, "values": {"sites": {"Np": {"isomer_shift_mm_per_s": 5, "quadrupole_coupling_mm_per_s": null}}}, "ground_state": {"method": "r²SCAN+rVV10", "program": "dft", "energy_above_hull_meV_per_atom": null, "magnetic_order": "antiferromagnetic"}, "notes_on_the_results": {"notes": ["At Np the calculation gives a quadrupole coupling eQVzz of −18.55 mm/s, from Vzz = −9.48 towards a neighbouring Te and η = 0.85, with Vzz in 10²¹ V/m².", "No quadrupole coupling is given as a value, since the f shell may be partly filled, and this calculation can't be relied on for which of its orbitals are filled.", "No hyperfine field is given, since at Np it usually comes mostly from the 5f electrons' orbital moment, which needs spin–orbit coupling.", "The remaining notes are on the crystal's structure and ground state.", "The f electrons can settle in several states here, and a plain start needn't reach the lowest. So after a first relaxation and search of the magnetic orders, the DFT code searched for it, on coarse settings and with no symmetry imposed. The r²SCAN+rVV10 structure and order were then found again, starting from that search's orbitals. A lower state may still exist, as in a larger cell. The crystal isn't compared with competing phases, since their orbitals weren't searched in that way. The ground state wasn't run with spin–orbit coupling."]}, "run_times": {"this_property": ["r²SCAN+rVV10 single point with electric field gradients (28 atoms, 36 k-points, spin-polarised, 800 eV cutoff): 10 min on 32 vCPUs (Intel Xeon)."]}}